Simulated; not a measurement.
{"formula": "Sr4Ca4CuCo7O24", "space_group": "Cm", "property": "magnetic ground state among collinear orders", "method": {"name": "r²SCAN+U (U = 2.3 eV on Co)", "program": "dft", "known_error": "On oxides and halides with a U in our tests, it told rightly whether a magnet has a net moment or is an antiferromagnet in 158 of 184, missed measured ordered moments by 0.3 μB on average, and gave an order to 10 of 11 that really have none. Its competing phases and elements may have used any of our builds. Put on one zero, their energies agreed within 0.13 meV per atom in nine of ten, but about one magnetic run in fifty ended in another state."}, "notes": ["The moments are spins alone, and a site's is that within a sphere whose radius is about 0.4 of its atom's shortest bond.", "A label such as Co1 counts that element's sites, in the structure's order.", "The polarisation is averaged over about 0.1 eV.", "Moments that are too large can reverse the polarisation's sign, as they do in iron.", "r²SCAN binds monovalent Cu in oxides too weakly against divalent Cu and the metal, by about 0.1 eV for each Cu atom in our test against measurement. So it makes Cu₂O unstable against CuO and Cu, though the real one is stable."], "caution": "Some of these results are doubtful; see the notes after them.", "values": {"magnetic_order": "ferrimagnetic", "kind_of_order_is_decided_in_this_method": true, "net_moment_μB_per_formula_unit": 18.72, "magnetisation_T": 0.5, "site_moments_μB": {"Cu": -0.52, "Co1": 2.31, "Co2": 2.42, "Co3": 2.48, "Co4": 2.25, "Co5": 2.38, "O3": 0.21, "O4": 0.2, "O5": 0.1, "O6": 0.06, "O7": -0.04, "O8": 0.08, "O9": 0.06, "O11": 0.07, "O12": 0.11, "O14": -0.04}, "spin_polarisation_at_fermi_level_percent": 21, "list_of_orders": [{"order": "parallel spins on Co1, Co2, Co3, Co4 and Co5 with Cu opposed", "energy_meV_per_magnetic_atom": 0}, {"order": "spins opposed in all of the Co2–Co3 pairs at 3.76 Å, all of the Co4–Co5 pairs at 3.77 Å, none of the Co2–Co4 pairs at 3.78 Å, none of the Co3–Co5 pairs at 3.79 Å, none of the Co1–Co4 pairs at 3.79 Å and none of the Co4–Co5 pairs at 3.84 Å (0.4 μB on Cu)", "energy_meV_per_magnetic_atom": 18.4}, {"order": "spins opposed in none of the Co2–Co3 pairs at 3.76 Å, none of the Co4–Co5 pairs at 3.77 Å, none of the Co2–Co4 pairs at 3.78 Å, none of the Co3–Co5 pairs at 3.79 Å, none of the Co1–Co4 pairs at 3.79 Å and all of the Co4–Co5 pairs at 3.84 Å (0.4 μB on Cu)", "energy_meV_per_magnetic_atom": 21}, {"order": "spins opposed in all of the Co2–Co3 pairs at 3.76 Å, all of the Co4–Co5 pairs at 3.77 Å, all of the Co2–Co4 pairs at 3.78 Å, all of the Co3–Co5 pairs at 3.79 Å, all of the Co1–Co4 pairs at 3.79 Å and all of the Co4–Co5 pairs at 3.84 Å (0.3 μB on Cu)", "energy_meV_per_magnetic_atom": 170}]}, "structure": {"cell": {"a": 10.796, "b": 10.694, "c": 7.562, "beta": 90.36}, "sites": [["Sr", "2a", 0, 0, 0], ["Sr", "2a", 0.4982, 0, 0.5036], ["Sr", "4b", 0.2509, 0.2475, 0.502], ["Ca", "2a", -0.0033, 0, 0.4999], ["Ca", "2a", 0.498, 0, 0.0014], ["Ca", "4b", 0.2459, 0.2446, 0.0022], ["Cu", "2a", 0.2488, 0, 0.2509], ["Co", "2a", 0.2494, 0, 0.7539], ["Co", "2a", 0.7499, 0, 0.7531], ["Co", "2a", 0.7488, 0, 0.2472], ["Co", "4b", 0.4989, 0.25, 0.7542], ["Co", "4b", 0.4984, 0.2504, 0.2496], ["O", "2a", 0.2197, 0, 0.5092], ["O", "2a", 0.2771, 0, 0.9969], ["O", "2a", 0.7697, 0, 0.9852], ["O", "2a", 0.729, 0, 0.5182], ["O", "4b", 0.1172, 0.3707, 0.7855], ["O", "4b", 0.1225, 0.1322, 0.2245], ["O", "4b", 0.1292, 0.1289, 0.7859], ["O", "4b", 0.1291, 0.3769, 0.2155], ["O", "4b", 0.374, 0.38, 0.2795], ["O", "4b", 0.3744, 0.1245, 0.7283], ["O", "4b", 0.3801, 0.1278, 0.2696], ["O", "4b", 0.3857, 0.3748, 0.7239], ["O", "4b", 0.5229, 0.2505, 0.5026], ["O", "4b", 0.464, 0.2501, 1.0001]], "relaxed_in": "r²SCAN+U (U = 2.3 eV on Co)", "starting_structure": "a calculated one from the Materials Project"}, "ground_state": {"method": "r²SCAN+U", "program": "dft", "energy_above_hull_meV_per_atom": 117}, "notes_on_the_results": {"notes": ["By their coarse meshes of k-points, the list's energies can be several meV off.", "Spins are parallel out to 3.74 Å, and opposed in all of the Co1–Cu pairs at 3.76 Å and in none of the Co2–Co4 pairs at 3.79 Å. The pairs that O bridges at over 140° are Co–O–Co at 3.74 Å (157 to 167°) and 3.80 Å (164 to 168°), all parallel; and Co–O–Cu at 3.76 Å (162°) and 3.80 Å (161 to 171°), all opposed.", "This is the lowest state found from 52 collinear starts. The list's distances and energies, per Cu or Co atom, are from rougher runs with fewer k-points, on the structure to which parallel spins first relaxed. With the two compared states relaxed and with the full k-points, the best other state whose large spins aren't parallel (spins opposed in none of the Co2–Co3 pairs at 3.76 Å, all of Co4–Co5 at 3.77 Å, none of Co2–Co4 at 3.78 Å, all of Co3–Co5 at 3.79 Å, none of Co1–Co4 at 3.79 Å and none of Co4–Co5 at 3.84 Å) lies 16.1 meV per Cu or Co atom higher. The list leaves out further states, from +23 up.", "The best other state, which lay at +37 meV per Cu or Co atom in the rougher runs, has relaxed into a structure that differs from the ground state's by a strain of up to 0.9% and shifts of up to 0.14 Å. A start with parallel spins that is relaxed from there reaches no clearly lower form.", "The electrons with a U may settle in several states, and this is the lowest that a search found in this cell.", "It isn't a half-metal: the minority spin has a gap of 0.28 eV, but the Fermi level lies 0.25 eV below it.", "The crystal comes out as a metal with its U, which suits insulators: a U favours moments, and an order of charges or orbitals that would open a gap can be missed."]}}